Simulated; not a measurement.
{"defect": "a vacancy of O", "passivant": "H and F", "place": "0.8 Å into the amorphous InGaZnO₄ from interface 1, amorphous InGaZnO₄ under amorphous SiO₂", "stack": "amorphous SiO₂ on amorphous InGaZnO₄", "series": ["the passivants of one O vacancy (at O176, a vacancy of O) in a stack of amorphous SiO₂ on amorphous InGaZnO₄, by the passivant", "H and F at the O vacancy of amorphous SiO₂ in a stack of amorphous SiO₂ on amorphous InGaZnO₄, by its depth at interface 1, amorphous InGaZnO₄ under amorphous SiO₂"], "model": "The clean cell has 245 atoms and is 11.0 × 11.0 Å in the plane. It repeats 14 Å of amorphous InGaZnO₄ and 12 Å of amorphous SiO₂, with no vacuum. The periodic stack has 14 Å of amorphous InGaZnO₄ and 12 Å of amorphous SiO₂, with two abrupt interfaces and no hydrogen. Both glasses were melted and quenched together, with walls to keep their cations from mixing, on the learned potential NEP89, and then annealed on the learned potential PET-MAD, while a restraint kept the layers from polarising along the normal. This one was chosen from 8 that r²SCAN relaxed, by their energies, gaps, built-in fields and odd coordinations. r²SCAN aged it by keeping whichever of 644 local disturbances lowered it, and relaxed its atoms and its period at a fixed area. The disorder of so small a cell leaves a built-in field of about 0.6 V/nm in the amorphous SiO₂, in r²SCAN. It is one model of many possible local structures.", "method": "Plane-wave PAW DFT in our DFT code, with waves that fade out about a cutoff of 510 eV and end at 561, the one k-point (¼, ¼, ¼) and 0.01 eV of Gaussian smearing. The meta-GGA r²SCAN and the screened hybrid HSE06 each relaxed all the atoms, at a fixed lattice. The learned potential PET-MAD, which knows no charge, relaxed 50 starts of the bare defect and 56 with the passivant, and proposed their forms. Rough neutral single points, and then the relaxed states' orbitals, suggested which charges could be stable with the Fermi level between about -0.4 and 4.2 eV on HSE06's scale below. No charge past ±4 was tried, nor past ±2 in a cell that differs from the clean one only by an O atom or an added H. r²SCAN relaxed the likeliest forms, and any that were built by rule, with the charge +2, +1 or 0 when bare and +2 or 0 with the passivant. In each charge that the bare defect or the passivated one held, it also relaxed any new form among the lowest two that another learned potential found from those forms and 32 or more distortions. For the bare and the passivated defect that search had two rounds, whose starts and forms are counted together, repeats included. The second had more and other distortions, and handed up to twice as many forms to r²SCAN. HSE06 relaxed the lowest of them, and further starts. Each charge's lowest state was then solved again with a free spin and a search for lower electronic states. A charge counts only if it stays at the defect, and its periodic images are removed by this study's own solution of Komsa and Pasquarello's model for layered dielectrics. The single points are only of the charges that HSE06 holds. So small a cell can't show a shallow level. A layer's band edges are calculated apart, in the same functional on a k-mesh, and lined up by the potential at its inner atoms. They are the bulk material's, and lack a thin layer's confinement, though a monolayer's are those of the lone sheet. A crystal's have r²SCAN's shift from spin–orbit coupling, which nothing else has, and a glass's lie in the tails of its bands. No energy has vibrations or temperature.", "known_errors": "Against 10 measured activation energies of H₂'s reaction with dangling bonds and of the H's loss, with zero-point terms, HSE06 was 0.35 eV off on average (16% of their size). That missed our marks, but beat predicting no change between like cases. The others' mean misses were: HISS 0.36 eV (17%), r²SCAN 0.39 eV (18%). At the Si and Ge of a channel, its barriers counted from H₂ in the gas were on average 0.33 eV too low (21%), and its energies to free an H atom 0.48 eV too high (18%). Some of the measured barriers count from H₂ dissolved in the oxide, which could move that first error by 0.1 eV (6%) either way. Those are all in Si, SiGe, SiC or SiO₂, and no other material's, passivant's or step's energy was checked. r²SCAN's anharmonic X–H stretches were on average 2.6% from 12 measured ones, some of them on free surfaces. That failed our check, as it did no better between like cases than predicting no change. Against 10 measured levels of dangling bonds at Si and SiC under SiO₂, HSE06 was 0.58 eV off on average (28% of the gap). That failed our check, as it did no better between like cases than predicting no change. On Si its +1/0 levels were on average 0.31 eV too low (28%), and its 0/−1 levels 0.13 eV too high (12%). On SiC those of a C adatom over a second-layer C, which may not be the measured centre, were 2.01 eV too high (62%). Against 46 measured levels of main-group defects in bulk crystals, placed in the middle of such stacks' channels, HSE06 gave a value for 43, and was 0.13 eV off on average (7% of the gap). That missed our marks, but beat predicting no change between like cases. Against 24 measured levels of transition metals placed likewise, HSE06 was 0.18 eV off on average (13% of the gap). That passed our check. Against 9 measured levels in insulators, which are less surely assigned, HSE06 gave a value for 7, and was 0.54 eV off on average (8% of the insulator's calculated gap), mostly too low. That missed our marks, but beat predicting no change between like cases. Against 36 measured valence offsets at insulators, HSE06 was 0.73 eV off on average (36% of their size), mostly too low. That missed our marks, but beat predicting no change between like cases. HSE06's isotropic hyperfine couplings were a median of 22% from 9 measured ones. That missed our marks, but beat predicting no change between like cases. This stack's HSE06 barrier for holes from amorphous InGaZnO₄ into amorphous SiO₂, as a mean over its interfaces, is 0.81 eV (51%) under one laboratory's measurement. A 4×4 k-mesh moved r²SCAN's formation energies of seven defects by up to 0.03 eV (about 1%) in a stack on Si that is 12 Å wide, and a Si vacancy's by 0.18 eV (about 5%) in one of 11 Å. The search for forms had one round unless the method says two, and it can miss a lower one, above all in a glass. After one round, a harder search put some charge over 0.1 eV lower in r²SCAN in 18 of 70 random defects, by 0.55 eV on average (19% of those formation energies) and up to 1.3. After two, a third round did so in 8 of 50 others, by 0.47 eV on average (23% of those formation energies) and up to 1.0. A state with fewer than two unpaired electrons had our DFT code's light search for lower electronic states, and its standard one lowered none of 180 such states. In 139 defects, VASP's r²SCAN levels on the same structures differed by 0.02 eV on average (0.8% of the first layer's HSE06 gap). In 73 cases drawn at random, a wider search from another seed found a passivated form over 0.1 eV lower in r²SCAN for 21, by up to 3.44 eV (74% of its binding energy). In 69 cases, VASP's r²SCAN binding energy on the same structures differed by 0.03 eV on average (0.5%).", "notes": ["Bare: No vacancy was annealed. An ionic glass can close up around an ionised one, so charge +2 may reach lower forms, which would raise its levels. In two bulk cells of amorphous IGZO, anneals gained 0.5 to 0.9 eV, though much of that may have been the glass's own ageing.", "Bare: A level within about 1 eV of an edge of amorphous InGaZnO₄ may be that of a carrier which the glass traps by itself, beside the defect.", "Bare: At a level outside the gap of amorphous InGaZnO₄, one of the two charges would in time give its carrier to those bands. It stays at the defect here, since this thin cell's gap is wider or its own atoms hold it.", "With the passivant: Other charges were tried only in r²SCAN, which gave none that HSE06 took up. This cell can't show a shallow level."], "conventions": "Edges, levels and orbitals count from each functional's own valence edge of amorphous InGaZnO₄, where that layer comes nearest to the bare defect. A built-in field makes that edge vary with depth, which moves any energy that changes the charge. A binding energy is what it takes to remove the passivant, and a reaction energy is negative where passivation gives energy off. An energy at an edge or at mid-gap has the Fermi level there in amorphous InGaZnO₄, and each defect in its lowest held charge. Atoms keep their numbers in the clean stack, added ones follow those, and z runs across the layers. Each near atom is at its periodic image nearest the defect, so a bond may cross the cell's edge. An IAO charge is an atom's charge in our DFT code's intrinsic atomic orbitals.", "band_edges_eV": {"HSE06": {"amorphous InGaZnO₄": {"valence": 0.0, "conduction": 2.62}, "amorphous SiO₂": {"valence": -0.38, "conduction": 7.1}}, "HISS": {"amorphous InGaZnO₄": {"valence": 0.0, "conduction": 3.55}, "amorphous SiO₂": {"valence": -0.5, "conduction": 8.04}}, "TASK": {"amorphous InGaZnO₄": {"valence": 0.0, "conduction": 2.47}, "amorphous SiO₂": {"valence": -0.57, "conduction": 7.92}}, "r²SCAN": {"amorphous InGaZnO₄": {"valence": 0.0, "conduction": 1.51}, "amorphous SiO₂": {"valence": -0.39, "conduction": 5.97}}}, "binding_energy_eV": {"against a free H atom and a free F atom": {"with both in charge +2": {"HSE06": 8.03, "HISS": 7.97, "r²SCAN": 8.42}, "at the valence edge": {"HSE06": 8.03, "HISS": 7.97, "r²SCAN": 8.42}, "at mid-gap": {"HSE06": 8.03, "HISS": 7.97, "r²SCAN": 8.42}, "at the conduction edge": {"HSE06": 8.03, "HISS": 7.97, "r²SCAN": 8.42}}}, "reaction_energy_at_mid-gap_eV": {"exchanging atoms with H₂ molecules and F₂ molecules": {"HSE06": -4.98, "HISS": -5.06, "r²SCAN": -5.23}, "from HF": {"HSE06": -2.08, "HISS": -2.02, "r²SCAN": -2.41}}, "effect on the gap of amorphous InGaZnO₄": {"bare, it has the charge +2 across the gap, as a fixed charge or an ionised donor; with the passivant, it has the charge +2 across the gap, as a fixed charge or an ionised donor": ["HSE06", "HISS", "r²SCAN"]}, "lowest_held_charges_as_the_Fermi_level_rises_through_that_gap": {"bare": {"HSE06": ["+2"], "HISS": ["+2"], "TASK": ["+2", "0"], "r²SCAN": ["+2"]}, "passivated": {"HSE06": ["+2"], "HISS": ["+2"], "r²SCAN": ["+2"]}}, "charge_transition_levels_eV": {"bare": {"+2/+1, which are never the lowest together in HSE06": {"HSE06": 3.78, "HISS": 4.48, "TASK": 2.68, "r²SCAN": 2.67}, "+2/0": {"HSE06": 3.19, "HISS": 3.87, "TASK": 2.14, "r²SCAN": 2.21}, "+1/0, which are never the lowest together in HSE06": {"HSE06": 2.61, "HISS": 3.26, "TASK": 1.6, "r²SCAN": 1.76}}, "passivated": "No deep level was found."}, "agreement_of_the_functionals": {"spread_of_the_binding_energy_at_mid-gap": "0.45 eV, or 6% of HSE06's binding energy", "all_give_the_reaction_with_the_elements_one_sign": true, "all_give_one_effect_on_the_gap": true}, "bare_at_mid-gap_in_HSE06": [{"charge": "+2", "net_spin_moment_mu_B": 0, "atoms": [{"atom": "Si147", "bonds_angstrom": {"O135": 1.607, "O66": 1.618, "O223": 1.631, "O243": 1.771}, "bond_angles_degrees": [96.2, 102.3, 109.0, 112.5, 112.9, 123.3], "iao_charge": 1.77, "iao_charge_in_the_clean_stack": 1.73}, {"atom": "Ga11", "bonds_angstrom": {"O61": 1.774, "O65": 1.829, "O205": 1.882, "O178": 1.891}, "bond_angles_degrees": [84.7, 99.3, 101.3, 113.4, 122.8, 127.5], "iao_charge": 1.08, "iao_charge_in_the_clean_stack": 1.05}, {"atom": "In30", "bonds_angstrom": {"O107": 1.97, "O127": 2.071, "O184": 2.163, "O202": 2.218, "O123": 2.385}, "iao_charge": 1.35, "iao_charge_in_the_clean_stack": 1.3}, {"atom": "In25", "bonds_angstrom": {"O83": 2.051, "O202": 2.059, "O188": 2.107, "O123": 2.155, "O203": 2.158}, "iao_charge": 1.21, "iao_charge_in_the_clean_stack": 1.19}, {"atom": "O184", "bonds_angstrom": {"Si151": 1.637, "Zn52": 1.978, "In30": 2.163}, "bond_angles_degrees": [109.7, 121.4, 127.6], "iao_charge": -0.99, "iao_charge_in_the_clean_stack": -1.01}, {"atom": "Zn53", "bonds_angstrom": {"O207": 1.951, "O83": 1.974, "O85": 1.982, "O123": 2.112}, "bond_angles_degrees": [88.7, 97.7, 104.1, 111.2, 112.2, 131.4], "iao_charge": 1.53, "iao_charge_in_the_clean_stack": 1.53}, {"atom": "O243", "bonds_angstrom": {"Si174": 1.664, "Si147": 1.771, "In36": 2.469}, "bond_angles_degrees": [90.5, 125.5, 132.2], "iao_charge": -0.91, "iao_charge_in_the_clean_stack": -1.0}, {"atom": "Zn54", "bonds_angstrom": {"O62": 1.964, "O205": 2.034, "O224": 2.047, "O108": 2.141}, "bond_angles_degrees": [78.1, 102.4, 106.3, 115.2, 120.8, 131.8], "iao_charge": 1.52, "iao_charge_in_the_clean_stack": 1.52}], "distances_across_the_defect_angstrom": {"Si147–Ga11": 4.73, "Ga11–In30": 5.05, "Si147–In30": 5.31}, "new_bonds_angstrom": {"In30–O184": 2.16, "Zn53–O123": 2.11, "Zn54–O108": 2.14, "Si147–O243": 1.77}, "broken_bonds_angstrom": {"In25–O184": 2.84, "Zn53–O243": 2.49, "Zn54–O61": 3.43}, "largest_move_of_a_host_atom_angstrom": {"within 5 Å": 1.35, "beyond": 0.76}, "included_correction_for_periodic_images_eV": 0.21}], "passivated_in_HSE06": [{"charge": "+2", "net_spin_moment_mu_B": 0, "atoms": [{"atom": "H246", "bonds_angstrom": {"O223": 0.988}, "iao_charge": 0.41}, {"atom": "F247", "bonds_angstrom": {"Si147": 1.609}, "iao_charge": -0.51}, {"atom": "Si147", "bonds_angstrom": {"O135": 1.579, "O66": 1.592, "F247": 1.609, "O223": 1.686}, "bond_angles_degrees": [99.5, 106.5, 109.0, 109.3, 110.7, 119.9], "iao_charge": 1.85, "iao_charge_in_the_clean_stack": 1.73}, {"atom": "Ga11", "bonds_angstrom": {"O61": 1.797, "O65": 1.858, "O178": 1.868, "O205": 1.899}, "bond_angles_degrees": [84.8, 98.0, 99.5, 106.5, 123.5, 132.2], "iao_charge": 1.07, "iao_charge_in_the_clean_stack": 1.05}, {"atom": "In30", "bonds_angstrom": {"O107": 1.974, "O127": 2.096, "O184": 2.175, "O123": 2.206, "O202": 2.34}, "iao_charge": 1.32, "iao_charge_in_the_clean_stack": 1.3}, {"atom": "In25", "bonds_angstrom": {"O83": 2.05, "O202": 2.053, "O203": 2.095, "O188": 2.119, "O123": 2.151}, "iao_charge": 1.2, "iao_charge_in_the_clean_stack": 1.19}, {"atom": "O184", "bonds_angstrom": {"Si151": 1.654, "Zn52": 1.956, "In30": 2.175}, "bond_angles_degrees": [111.7, 121.5, 125.9], "iao_charge": -0.99, "iao_charge_in_the_clean_stack": -1.01}, {"atom": "In28", "bonds_angstrom": {"O131": 1.989, "O196": 2.106, "O136": 2.178, "O212": 2.198, "O207": 2.202}, "iao_charge": 1.29, "iao_charge_in_the_clean_stack": 1.3}], "distances_across_the_defect_angstrom": {"Si147–Ga11": 3.67, "Si147–In30": 4.23, "Ga11–In30": 4.94}, "new_bonds_angstrom": {"Ga9–O231": 2.23, "In26–O234": 2.49, "In28–O212": 2.2, "In30–O184": 2.18, "Zn49–O61": 2.2, "Zn54–O108": 2.21, "Si147–F247": 1.61, "O223–H246": 0.99}, "broken_bonds_angstrom": {"In25–O184": 2.86, "In28–O223": 3.24, "Zn49–O178": 2.48, "Zn54–O61": 3.21}, "largest_move_of_a_host_atom_angstrom": {"within 5 Å": 1.07, "beyond": 0.68}, "included_correction_for_periodic_images_eV": 0.17, "near_atoms_angstrom": {"F247": [0.38, 0.94, -0.07], "Si147": [-1.04, 0.7, 0.65], "O223": [-1.37, -0.86, 0.12], "H246": [-0.74, -1.5, 0.52], "O135": [-0.82, 0.69, 2.21], "O66": [-2.05, 1.74, 0.0], "Zn41": [-1.81, -0.83, -1.88], "O107": [2.16, 0.06, 1.83], "O178": [-0.81, 0.59, -2.73], "O127": [0.82, -2.67, 1.21], "Ga11": [0.66, 1.72, -2.44], "In30": [2.53, -1.55, 0.75], "O202": [1.7, -2.73, -1.09], "O61": [1.99, 0.54, -2.71], "O65": [0.56, 3.29, -1.47], "O194": [2.46, 2.61, 0.99], "Si157": [0.88, -3.68, -0.04], "O190": [0.15, -1.38, 3.56], "O123": [3.83, -0.86, -0.9], "O136": [-0.6, -4.03, -0.61], "Ga1": [1.55, 3.98, 0.02], "O131": [-2.04, -3.37, 2.25], "In28": [-2.53, -3.87, 0.39], "O205": [0.22, 2.43, -4.15], "In25": [3.53, -2.67, -2.03], "O203": [2.49, -2.03, -3.73], "O207": [-4.32, -2.61, 0.58], "O184": [4.0, -3.16, 0.76], "O196": [-2.96, -3.9, -1.67], "O212": [-2.88, 4.96, 0.31], "Zn52": [3.68, -5.01, 0.23], "Si151": [5.39, -2.71, 1.54], "O83": [-5.43, -2.8, -2.14], "O188": [3.54, -4.63, -2.83]}}], "hydrogen's_vibrations_in_r²SCAN": {"charge": "+2", "stretches_with_only_that_bond's_atoms_moving_per_cm": [{"bond": "O223–H246", "length_angstrom": 0.993, "with_H": {"harmonic": 3247, "anharmonic_fundamental": 2937}, "with_D": {"harmonic": 2364, "anharmonic_fundamental": 2202}}]}, "higher_forms_with_the_passivant": {"charge +2": {"r²SCAN": [{"eV_higher": 0.03, "net_spin_moment_mu_B": 0, "new_bonds_angstrom": {"Ga9–O231": 2.19, "In28–O212": 2.2, "In30–O184": 2.21, "Zn49–O61": 2.16, "Zn53–O123": 2.21, "Zn54–O108": 2.21, "Si147–F247": 1.61, "O223–H246": 0.98}, "broken_bonds_angstrom": {"In25–O184": 2.73, "In28–O223": 3.12, "Zn49–O178": 2.55, "Zn54–O61": 3.2}}, {"eV_higher": 0.37, "net_spin_moment_mu_B": 0, "new_bonds_angstrom": {"Ga9–O231": 2.2, "In26–O234": 2.48, "In28–O212": 2.22, "In30–O184": 2.27, "Zn49–O61": 2.2, "Zn53–O123": 2.2, "Zn54–O108": 2.2, "Si147–F247": 1.64, "O207–H246": 0.98}, "broken_bonds_angstrom": {"In25–O184": 2.85, "In28–O207": 2.52, "In28–O223": 2.96, "Zn54–O61": 3.18}}, {"eV_higher": 0.53, "net_spin_moment_mu_B": 0, "new_bonds_angstrom": {"In28–O212": 2.33, "In30–O184": 2.21, "Zn54–O108": 2.16, "Si147–O241": 1.68, "Si147–F247": 1.62, "O223–H246": 0.97}, "broken_bonds_angstrom": {"Ga1–O241": 2.58, "Ga20–O242": 2.6, "In22–O241": 2.96, "In25–O184": 2.64, "In30–O202": 3.13, "Zn54–O61": 3.2, "Si147–O223": 3.84}}]}}, "charges_tried_and_not_held_with_the_passivant": {"r²SCAN": {"0": "an electron lay in the stack's own empty states, wholly or in part"}}, "run_times": ["r²SCAN relaxation in our DFT code, 41 runs (244 to 246 atoms): 83 to 644 s each on 16 vCPUs (AMD EPYC, Intel Xeon).", "search of the defect's forms with the learned potential PET-MAD, 4 runs (244 to 246 atoms): 234 to 565 s each on 16 vCPUs (AMD EPYC, Intel Xeon).", "r²SCAN single point with a search for lower states in our DFT code, 7 runs (244 to 246 atoms): 119 to 347 s each on 16 vCPUs (AMD EPYC, Intel Xeon).", "r²SCAN rough single points on the proposed forms in our DFT code, 12 runs (244 to 246 atoms): 27 to 180 s each on 16 vCPUs (AMD EPYC, Intel Xeon).", "relaxations with a learned potential, and not DFT, 8 runs (244 to 246 atoms): 7 to 18 s each on one shared H100.", "HSE06 relaxation in our DFT code, 6 runs (244 to 245 atoms): 17 to 34 s each on one H200.", "HSE06 single point with a search for lower states in our DFT code, 5 runs (244 to 246 atoms): 34 to 68 s each on one H200.", "HISS single point with a search for lower states in our DFT code, 5 runs (244 to 246 atoms): 51 to 89 s each on one H200.", "TASK single point with a search for lower states in our DFT code, 4 runs (244 to 245 atoms): 119 to 237 s each on 16 vCPUs (AMD EPYC).", "HSE06 relaxation in our DFT code, 2 runs (246 atoms): 428 to 568 s each on 16 vCPUs (AMD EPYC).", "r²SCAN displacements of hydrogen in our DFT code (246 atoms): 199 s on 16 vCPUs (AMD EPYC)."]}